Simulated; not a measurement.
{"formula": "RbNaS", "space_group": "P4/nmm", "property": "relaxed structure and formation energy", "method": {"name": "r²SCAN+rVV10", "program": "dft", "known_error": "On compounds with a large volume per atom in our tests, it missed measured formation enthalpies by 0.06 eV per atom and volumes by 1.7% on average. Its competing phases and elements may have used any of our builds. Put on one zero, their energies agreed within 0.13 meV per atom in nine of ten, but about one magnetic run in fifty ended in another state."}, "notes": ["A learned potential took the relaxation's first steps, and DFT finished it. No distortion of lower symmetry was looked for, except any that an order of spins or orbitals brings, so the crystal may be unstable against one.", "The hull is built from a list of measured and predicted phases of these elements, in the same method. Most of those were relaxed by a learned potential and then loosely by DFT, which in a few left the potential's cell as it was.", "The formation energy is relative to bcc Rb, bcc Na and orthorhombic S₈.", "The gap in r²SCAN+rVV10 is typically 20 to 30% too narrow, by our tests."], "caution": "Some of these results are doubtful; see the notes after them.", "structure": {"origin_choice": 2, "cell": {"a": 4.664, "c": 7.508}, "sites": [["Rb", "2c", 0.25, 0.25, 0.3509], ["Na", "2a", 0.75, 0.25, 0], ["S", "2c", 0.25, 0.25, 0.7943]], "relaxed_in": "r²SCAN+rVV10", "before_relaxation": {"source": "a measured one from the Crystallography Open Database", "space_group": "P4/nmm", "origin_choice": 2, "cell": {"a": 4.696, "c": 7.559}, "sites": [["Rb", "2c", 0.25, 0.25, 0.3507], ["Na", "2a", 0.75, 0.25, 0], ["S", "2c", 0.25, 0.25, 0.7944]]}}, "values": {"formation_energy_eV_per_atom": -1.297, "energy_above_hull_meV_per_atom": 0, "cohesive_energy_eV_per_atom": 2.98, "band_gap_eV": 2.97, "gap_is_direct": false, "least_direct_gap_eV": 3.05, "density_g_per_cm3": 2.86, "volume_Å3_per_atom": 27.22, "magnetic_order": "none", "dimensions_of_bonding": 3, "is_polar": false, "nearest_neighbours_Å": {"Na–S": 2.8, "Rb–S": 3.33}, "neighbours": {"Rb": "5 S (1 at 3.33 and 4 at 3.47 Å) [RbS₅ square pyramid]", "Na": "4 S at 2.80 Å [NaS₄ tetrahedron]", "S": "4 Na at 2.80 Å and 5 Rb (1 at 3.33 and 4 at 3.47 Å)"}, "shortest_distances_of_other_pairs_Å": {"Na–Na": 3.3, "Rb–Na": 3.52, "Rb–Rb": 3.99}, "lowest_mixture_of_other_formulas": [{"formula": "Na2S", "space_group": "Fm-3m", "share_of_atoms": 0.5, "formation_energy_eV_per_atom": -1.271, "structure_is_from": "the Materials Project"}, {"formula": "Rb2S", "space_group": "Fm-3m", "share_of_atoms": 0.5, "formation_energy_eV_per_atom": -1.227, "structure_is_from": "the Materials Project"}], "energy_above_that_mixture_meV_per_atom": -48}, "measured": ["Measured at an unlisted temperature: a = 4.696 Å and c = 7.559 Å (Hippler et al., Acta Crystallographica C, 1990; COD 9007814). The relaxed volume is 2.0% smaller. In the measured cell, the relaxed fractional coordinates put every atom within 0.01 Å of its measured place.", "Measured: volume 27.78 Å³/atom (diffraction)."], "notes_on_the_results": {"notes": ["Through its 4 S, Na shares edges with 4 Na, and corners with 4 Na (Na–S–Na 113°). That count leaves out Rb.", "Learned potentials relaxed some other structures of this formula and put them higher, and DFT didn't calculate them, so one may still be lower. The nearest is in space group Pnma, and is estimated to lie about 15 meV per atom higher.", "The relaxed crystal is itself among the listed phases, one from the Materials Project, and the Materials Project or the COD lists a sample in its space group.", "No moments survive from a start with parallel spins.", "The band gap is indirect, from Z to Γ. The least direct gap lies at Γ."]}, "run_times": {"relaxation_and_ground_state": ["r²SCAN+rVV10 single point, 2 runs (6 atoms): 6 s (75 k-points, spin-polarised) and 7 s (256 k-points) on 4 vCPUs (AMD EPYC).", "r²SCAN+rVV10 relaxation (6 atoms, 75 k-points, 5 steps): 8 s on 4 vCPUs (AMD EPYC).", "r²SCAN+rVV10 single point with band energies, 3 runs (6 atoms, 75 k-points): from 5 s (bands at 5 k-points) to 9 s (bands at 63 k-points) on 4 vCPUs (AMD EPYC), summing to 20 s.", "Together these used 2.7 vCPU-minutes."]}}